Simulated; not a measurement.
{"formula": "Yb2CoOsO6", "space_group": "P-1", "property": "Bader charges", "method": {"name": "r²SCAN+U (U = 2.3 eV on Co), with Bader's analysis of the density", "program": "our DFT code", "known_error": "In our tests on over 100 crystals, our DFT code's and VASP's mean charges of an element differed by 0.01 e in the median, and by about 0.3 e at most, in perchlorates, where our DFT code's match a calculation with all the electrons."}, "notes": ["A Bader charge is not an oxidation state: in a salt it's usually smaller, and in an alloy it also counts how the atoms share the space.", "Our own script averages the atoms' charges, and gives any maximum of the density on a bond between two like atoms of a non-metal or metalloid to those atoms.", "Electrons between the atoms, as in an electride, count as an atom's unless the density has a maximum there.", "The values leave out spin–orbit coupling.", "The remaining notes are on the crystal's structure and ground state.", "The crystal's structure is within 0.1 Å of space group C2/m.", "r²SCAN binds trivalent Yb too weakly, by about 0.6 eV for each Yb atom beyond its usual error, and divalent YbCl₂ by 0.4, in our tests against measurement. It also puts Yb's filled 4f levels too high, which narrows the gap of a compound of divalent Yb or closes it.", "The magnetic orders were compared without spin–orbit coupling, which is strong on Os, and can change which is lowest.", "r²SCAN+U can choose the wrong magnetic order, or give one to a crystal that really has none.", "With a U, an order of the d orbitals can distort a crystal far more than it really does."], "caution": "The crystal's structure or ground state is in some doubt; see the notes after the results.", "values": {"mean_charges_e": {"Yb": 1.95, "Co": 1.42, "Os": 2.23, "O": -1.26}, "mean_basin_volumes_Å3": {"Yb": 13.3, "Co": 8.7, "Os": 10.7, "O": 11.8}}, "structure": {"cell": {"a": 5.441, "b": 5.449, "c": 5.472, "alpha": 119.25, "beta": 90.49, "gamma": 119.29}, "sites": [["Yb", "2i", 0.2509, 0.4969, 0.7211], ["Co", "1a", 0, 0, 0], ["Os", "1f", 0.5, 0, 0.5], ["O", "2i", 0.1842, 0.8639, 0.6728], ["O", "2i", 0.2655, 0.5263, 0.145], ["O", "2i", 0.3212, 0.1375, 0.323]], "relaxed_in": "r²SCAN+U (U = 2.3 eV on Co)", "starting_structure": "a calculated one from the Alexandria database"}, "ground_state": {"method": "r²SCAN+U", "program": "our DFT code", "energy_above_hull_meV_per_atom": 54, "magnetic_order": "antiferromagnetic", "kind_of_order_is_decided_in_this_method": false}, "notes_on_the_results": {"notes": ["The remaining notes are on the crystal's structure and ground state.", "The crystal's relaxation began in space group C2/m with 10 atoms in the primitive cell, and didn't keep that symmetry.", "The magnetic order is undecided, since the lowest states are too close to rank with confidence.", "The crystal comes out as a metal with its U, which suits insulators: a U favours moments, and an order of charges or orbitals that would open a gap can be missed."]}, "run_times": {"this_property": ["Our DFT code, r²SCAN+U single point with Bader charges, with its SCF unconverged (20 atoms, 500 k-points, spin-polarised): 16 min on 16 vCPUs (Intel Xeon).", "Our DFT code, r²SCAN+U single point with Bader charges (20 atoms, 500 k-points, spin-polarised): 35 min on 32 vCPUs (Intel Xeon).", "Together these used 23 vCPU-hours."]}}